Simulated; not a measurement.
{"formula": "SrBi2Ta2O9", "space_group": "Cmc2_1", "property": "a calculation that gave no result", "of": {"calculation": "a core-hole calculation", "settings": {"element": "Ta"}}, "method": {"name": "a core-hole calculation, for the crystal as relaxed in r²SCAN", "program": "VASP 6.6.1"}, "structure": {"cell": {"a": 25.135, "b": 5.552, "c": 5.558}, "sites": [["Sr", "4a", 0, 0.2479, 0], ["Bi", "8b", 0.1999, 0.2819, 0.0868], ["Ta", "8b", 0.0833, 0.2521, 0.497], ["O", "4a", 0, 0.2068, 0.4828], ["O", "8b", 0.0675, 0.491, 0.7453], ["O", "8b", 0.0836, 0.0133, 0.2252], ["O", "8b", 0.1567, 0.3169, 0.4772], ["O", "8b", 0.2502, 0.0203, 0.2955]], "relaxed_in": "r²SCAN", "starting_structure": "a measured one from the Crystallography Open Database"}, "ground_state": {"method": "r²SCAN", "program": "our DFT code", "energy_above_hull_meV_per_atom": 0, "magnetic_order": "none"}, "notes_on_the_results": {"notes": ["The electrons did not reach self-consistency.", "The remaining notes are on the crystal's structure and ground state.", "Without spin–orbit coupling, a wide gap in r²SCAN of an oxide of Bi is typically within about 10% of the measured edge of absorption."]}, "run_times": {"this_calculation": ["VASP, r²SCAN ground state with its core levels (28 atoms, 100 k-points): 4.0 min on 16 vCPUs (AMD EPYC).", "VASP, r²SCAN ΔSCF core-level binding energy from a ground state and a core-hole run, with its SCF unconverged (168 atoms, 2 k-points): 45 min on 16 vCPUs (AMD EPYC).", "Together these used 13 vCPU-hours."]}}